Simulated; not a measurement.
{"formula": "Mg10ZnIn6", "space_group": "P-31m", "property": "orbital make-up of the electronic states", "method": {"name": "r²SCAN, with Löwdin's projections of the states", "program": "our DFT code", "known_error": "In our tests on 61 crystals, our DFT code and VASP agreed within 0.05 eV on a centre and 1 point on a share nine times in ten, but another choice of orbitals often changes a share by 10 to 60% of itself, and typically moves a centre by 0.1 eV, or by 0.3 for an early metal's d and 0.7 for a metal's p."}, "notes": ["Our DFT code projects the states on free atoms' orbitals, made orthogonal by Löwdin's method, and our own script averages over energy, so counts and shares are approximate.", "A shell's centre is the mean energy of the middle 80% of its filled states, over all its element's atoms, and its marks are the means around their 10% and 90% points. Its count includes its share of the bonds, so a formally empty shell has one too.", "In our tests against measurement (in arXiv:1505.05245 and arXiv:2007.11150), r²SCAN put the d states of Zn and Cd 1.6 to 3.2 eV too high.", "Energies are from the Fermi level, and states are counted down to −17 eV. A shell may have gaps between its marks, so its centre is a mean and needn't be a level. Weight in a distant band can pull a mark far out, and the centre too.", "Densities of states are of both spins, and are converged to about 5%, except beside narrow peaks and in dips. Those at the Fermi level are averaged over about 0.1 eV, so beside a steep edge they take in its tail.", "The rest of the states lies in shells that aren't named, such as most elements' outer s, or in no orbital, as between the atoms. Most metals' empty p shells aren't projected on, so their neighbours' counts and shares take in part of that weight.", "These states are calculated without spin–orbit coupling, which would split In 5p."], "values": {"filled_shells": {"Zn 3d": {"electrons_per_atom": 10.0, "centre_eV": -7.58, "lower_mark_eV": -7.6, "upper_mark_eV": -7.5}, "In 5s": {"electrons_per_atom": 1.7, "centre_eV": -5.56, "lower_mark_eV": -7.9, "upper_mark_eV": -1.7}, "In 5p": {"electrons_per_atom": 3.2, "centre_eV": -2.57, "lower_mark_eV": -5.8, "upper_mark_eV": -0.5}}, "states_at_the_fermi_level_per_eV_per_atom": 0.41, "mean_states_per_eV_per_atom_in_ranges_from_the_fermi_level": {"−1.5 to 0 eV": 0.36, "−0.3 to 0 eV": 0.4, "0 to 0.3 eV": 0.41, "0 to 1.5 eV": 0.39}, "shares_at_the_fermi_level_percent": {"In 5p": 58, "In 5s": 8, "the rest": 34}, "states_at_the_fermi_level_per_eV_per_atom_of_its_element": {"Zn 3d": 0.005, "In 5s": 0.091, "In 5p": 0.68}}, "structure": {"cell": {"a": 8.611, "c": 6.022}, "sites": [["Mg", "2c", "1/3", "2/3", 0], ["Mg", "2d", "1/3", "2/3", 0.5], ["Mg", "6k", 0.2611, 0, 0.2732], ["Zn", "1a", 0, 0, 0], ["In", "6k", 0.3873, 0, 0.759]], "relaxed_in": "r²SCAN", "starting_structure": "a calculated one from the Alexandria database"}, "ground_state": {"method": "r²SCAN", "program": "our DFT code", "energy_above_hull_meV_per_atom": 62, "magnetic_order": "none"}, "notes_on_the_results": {"notes": ["Within 1.5 eV of the Fermi level the density of states, per eV and atom and averaged over about 0.1 eV, is highest (0.43) at +0.25 eV. Within 1.5 eV of the Fermi level it is lowest (0.32) at +1.25 eV."]}, "run_times": {"this_property": ["Our DFT code, r²SCAN single point with density of states (17 atoms, 150 k-points, 891-point k-mesh for the density of states): 55 s on 16 vCPUs (Intel Xeon)."]}}